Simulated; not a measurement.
{"formula": "Ag2UO2(SeO3)2", "space_group": "P2_1/c", "property": "orbital make-up of the electronic states", "method": {"name": "r²SCAN, with Löwdin's projections of the states", "program": "our DFT code", "known_error": "In our tests on 61 crystals, our DFT code and VASP agreed within 0.05 eV on a centre and 1 point on a share nine times in ten, but another choice of orbitals often changes a share by 10 to 60% of itself, and typically moves a centre by 0.1 eV, or by 0.3 for an early metal's d and 0.7 for a metal's p."}, "notes": ["Our DFT code projects the states on free atoms' orbitals, made orthogonal by Löwdin's method, and our own script averages over energy, so counts and shares are approximate.", "A shell's centre is the mean energy of the middle 80% of its filled states, over all its element's atoms, and its marks are the means around their 10% and 90% points. Its count includes its share of the bonds, so a formally empty shell has one too.", "What a shell has below the lowest energy that is counted, as in the 2s bands of N, O and F, is left out, so its count can be short.", "Energies are from the valence-band top, and states are counted down to −12 eV. A shell may have gaps between its marks, so its centre is a mean and needn't be a level. Weight in a distant band can pull a mark far out, and the centre too.", "In reality the 5f states of U are much changed by spin–orbit coupling and by correlation, which are left out, so their figures are only a rough guide.", "The shares of the highest filled and the lowest empty state are means over any states that are degenerate with them. Those within 0.3 eV can differ, since a flatter band nearby can outweigh that state.", "The rest of the states lies in shells that aren't named, such as most elements' outer s, or in no orbital, as between the atoms. Most metals' empty p shells aren't projected on, so their neighbours' counts and shares take in part of that weight.", "The d shell of U is wide enough to take in part of the neighbours' states, so its weight in the filled states can be too high.", "These states are calculated without spin–orbit coupling, which would split Se 4p.", "The remaining notes are on the crystal's structure and ground state.", "Where empty 5f levels set the gap, that in r²SCAN can be far narrower than a hybrid functional's, and we haven't tested it against measurement.", "With spin–orbit coupling a gap in r²SCAN is usually too narrow, so it needn't be nearer the real one than the gap without."], "caution": "The crystal's structure or ground state is in some doubt; see the notes after the results.", "structure": {"cell": {"a": 5.833, "b": 6.584, "c": 21.608, "beta": 99.77}, "sites": [["Ag", "4e", 0.2396, 0.1151, 0.3389], ["Ag", "4e", 0.2594, 0.5947, 0.0438], ["U", "4e", 0.2285, 0.0757, 0.1448], ["Se", "4e", 0.2439, 0.1557, 0.9756], ["Se", "4e", 0.2945, 0.5487, 0.2237], ["O", "4e", 0.0378, 0.6401, 0.5639], ["O", "4e", 0.0393, 0.6753, 0.3382], ["O", "4e", 0.1932, 0.2554, 0.5462], ["O", "4e", 0.1527, 0.7345, 0.6952], ["O", "4e", 0.3273, 0.1213, 0.4474], ["O", "4e", 0.3484, 0.0655, 0.6568], ["O", "4e", 0.424, 0.1306, 0.25], ["O", "4e", 0.4979, 0.5293, 0.63]], "relaxed_in": "r²SCAN", "starting_structure": "a measured one from the Crystallography Open Database"}, "values": {"filled_shells": {"Ag 4d": {"electrons_per_atom": 9.9, "centre_eV": -1.27, "lower_mark_eV": -3.0, "upper_mark_eV": -0.3}, "U 6d": {"electrons_per_atom": 1.7, "centre_eV": -4.28, "lower_mark_eV": -6.8, "upper_mark_eV": -2.6}, "U 5f": {"electrons_per_atom": 2.6, "centre_eV": -2.54, "lower_mark_eV": -4.1, "upper_mark_eV": -1.1}, "Se 4p": {"electrons_per_atom": 2.1, "centre_eV": -5.34, "lower_mark_eV": -6.8, "upper_mark_eV": -1.7}, "O 2p": {"electrons_per_atom": 4.7, "centre_eV": -3.33, "lower_mark_eV": -6.2, "upper_mark_eV": -1.0}}, "shares_within_0.3_eV_of_the_valence_band_top_percent": {"Ag 4d": 58, "O 2p": 35, "U 5f": 1, "Se 4p": 1, "the rest": 4}, "shares_within_0.3_eV_of_the_conduction_band_bottom_percent": {"U 5f": 94, "O 2p": 3, "Se 4p": 1, "the rest": 1}, "shares_of_the_highest_filled_state_percent": {"Ag 4d": 52, "O 2p": 39, "Se 4p": 2, "U 5f": 1, "the rest": 5}, "shares_of_the_lowest_empty_state_percent": {"U 5f": 96, "O 2p": 1, "Se 4p": 1, "the rest": 1}}, "ground_state": {"method": "r²SCAN", "program": "our DFT code", "energy_above_hull_meV_per_atom": 0, "magnetic_order": "none"}, "notes_on_the_results": {"notes": ["The remaining notes are on the crystal's structure and ground state.", "The ground state's band edges weren't searched for again with spin–orbit coupling, so its gap with that may be too wide."]}, "run_times": {"this_property": ["Our DFT code, r²SCAN single point with density of states (52 atoms, 60 k-points, 270-point k-mesh for the density of states): 6.3 min on 16 vCPUs (AMD EPYC)."]}}